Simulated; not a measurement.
{"formula": "YAgMgF6", "space_group": "P4_2nm", "property": "point defect", "of": {"defect": "Al on Mg's site"}, "method": {"name": "r²SCAN supercell at one k-point, searched from several starting structures in PBEsol, relaxed in VASP, given its energies by single points in our DFT code, corrected for its size, and set against HSE06's band edges", "program": "VASP 6.6.1 for the supercells' structures, with our DFT code for their energies, our DFT code for the band edges and the permittivity, and pydefect 0.10.1 for the correction", "known_error": "Twenty donors' levels were 0.15 eV from measured ones on average, but the seven deeper than 0.1 eV were 0.4 off and the worst 1.4; formation energies were 0.5 eV off for Schottky and Frenkel pairs, nearly all in halides, and a like calculation of neutral oxygen vacancies was 0.8 eV off. All those tests but the oxygen vacancies' had VASP's energies for the supercells, and not our DFT code's. The cells weren't relaxed again in our DFT code, which would usually change the energies only slightly."}, "notes": ["Charges from +1 to −1 were calculated, in a supercell of 72 atoms whose images lie 10.2 Å apart. There, at one mean-value k-point, away from Γ, VASP relaxed eleven defect structures with PBEsol, and then, with r²SCAN, the best at each charge that the defect held. A relaxation stops, often at its first step in the second functional, once it is predicted to gain under 4 meV more in the first or 8 meV in the second, and that gain is counted. One that runs out of steps may have up to 50 meV left. The size correction (after Kumagai and Oba) uses a static permittivity of 6.0 to 7.1 by axis.", "The remaining notes are on the crystal's structure and ground state.", "r²SCAN puts Cu's and Ag's filled d levels too high, so such a compound's gap is typically 1 to 2 eV too narrow, and can close."], "caution": "Some of these results are doubtful; see the notes after them.", "values": {"host_band_gap_eV": 4.93, "stable_charges": [1], "further_charges_may_be_stable": true, "transition_levels": [], "formation_energy_with_fermi_level_at_valence_band_top_eV": {"+1": -0.77}, "formation_energy_with_fermi_level_in_mid_gap_eV": 1.7, "growth_for_these_energies": {"favours_the_defect": "most", "chemical_potentials_from_elements_at_0_K_eV": {"Al": -9.08, "Mg": -7.1}, "in_equilibrium_with": ["the phases into which the crystal would decompose, in its place", "solid MgF₂ from the Materials Project", "solid YAgF₄ (structure by analogy)", "solid Ag₂F from the Materials Project", "solid YF₃ from the Materials Project", "solid Ag₂MgAlF₇ from our own calculations"]}}, "structure": {"cell": {"a": 5.111, "c": 10.054}, "sites": [["Ag", "2a", 0, 0, 0], ["Y", "2a", 0, 0, 0.3283], ["Mg", "2a", 0, 0, 0.6669], ["F", "4c", 0.1736, 0.1736, 0.5092], ["F", "4c", 0.2011, 0.2011, 0.8031], ["F", "4c", 0.2267, 0.2267, 0.1856]], "relaxed_in": "r²SCAN", "starting_structure": "a calculated one from the Alexandria database"}, "ground_state": {"method": "r²SCAN", "program": "our DFT code", "energy_above_hull_meV_per_atom": 92, "magnetic_order": "none"}, "notes_on_the_results": {"notes": ["Aligned by the mean electrostatic potential, HSE06's valence-band top lies 1.09 eV below r²SCAN's, and its conduction-band bottom 0.52 eV above r²SCAN's, whose gap is 3.31 eV with the supercell's settings. Unless it is said below, a deep level stays put while those edges move, so its depth changes by that edge's shift.", "The formation energies and levels are from single points in our DFT code with r²SCAN, at the same k-point, on the structures that VASP relaxed: the perfect cell's and the defect's at charges of +1, 0 and −1. The elements' energies are our DFT code's too, as the chemical potentials are. The structures, the spins, the orbitals that decide which states count and the relaxation that follows a capture are VASP's. So are r²SCAN's own gap and band edges above.", "At a charge of +1, it has 6 F at 1.83 Å, where Mg had 6 F at 1.98 to 2.02 Å. At a charge of −1, it has 6 F at 1.79 to 1.88 Å, where Mg had 6 F at 1.98 to 2.02 Å, and one Ag atom has moved 2.0 Å off its site.", "These energies put the crystal 92 meV per atom above its competing phases of other formulas, so it is taken as level with them, which narrows the chemical potentials' range or fixes them.", "The following capture's numbers are only for information, and aren't settled, since the energy of one of its two charges isn't. At a charge of −1 the defect can capture a hole from the valence-band top, which frees 3.40 eV. The atoms then move, by 4.7 amu^½ Å in mass-weighted distance, and give 1.15 eV to phonons, so the emission peaks at 2.25 eV. Of that relaxation, 0.39 eV is the correction for the cell's size, mostly for the ions' polarisation beyond it. The motion and its forces are only those within the cell. By the forces that set off that motion, the phonons' mean energy is 38 meV, and so the Huang–Rhys factor is 30. That makes the band 0.49 eV wide at half its height in the cold, and 0.62 eV at 300 K. The two states' parabolas cross 1.1 eV up, which is the classical barrier to capture without light. Any error in HSE06's gap passes into these energies. This capture is at the level (0/−1), 3.40 eV above the valence-band top and 1.53 eV below the conduction-band bottom. That isn't among the levels above, since the state at a charge of 0 misses being stable by 0.38 eV where it comes nearest. In that state, with one unpaired electron and 56% of the atoms' spin on two Ag, it has 6 F at 1.80 to 1.87 Å, where Mg had 6 F at 1.98 to 2.02 Å, and one Ag atom has moved 2.1 Å off its site.", "At a charge of −1 the extra electrons spread widely from each of the search's usual starting structures that settled in PBEsol, whose conduction band lies too low. So four distorted starting structures were relaxed again at a k-point where that band lies 0.62 eV higher. The lowest structure that kept those electrons localised was relaxed in r²SCAN at the usual k-point, and kept them there too.", "At a charge of −1, but for the move of the conduction-band bottom to HSE06's, electrons are bound hardly more deeply than in the perfect crystal, if at all, and may lie on the host. So that charge isn't counted. Whether a charge more negative than +1 is stable isn't known, since that turns on an energy that this method can't give.", "These numbers aren't settled, and are only for information. With the Fermi level at the valence-band top, the formation energy came out at 3.40 eV at a charge of 0 and 6.81 eV at −1. Counted from the valence-band top, the runs put the level (+1/−1) at 3.79 eV.", "F₂ is taken as no richer than at 1000 K and 1 bar, and all else is at 0 K. With the Fermi level less than 0.77 eV above the valence-band top its energy is below zero, so it would form until it had pushed the Fermi level back. No growth is in equilibrium with so unstable a crystal. Its own atoms' chemical potentials are on average 0.09 eV higher than those that are used, and one element's may be many times that, which would shift the formation energies, but not the levels.", "Only the nearest neighbours are listed, so longer bonds may be left out. HSE06 often makes so wide a gap too narrow, by a few tenths of an eV or, in the widest, by over 2 eV, so levels may lie further from one edge or both than is given, and one just inside the true gap may be missed. The edges' error also passes into the formation energies of charged states, and of those with a shallow or localised carrier."]}, "run_times": {"this_property": ["Our DFT code, r²SCAN single point (18 atoms, 75 k-points): 9 s on 4 vCPUs (Intel Xeon).", "Our DFT code, HSE06 single point with band energies (18 atoms, 18 k-points, bands at 1 k-point): 32 s on 16 vCPUs (AMD EPYC).", "Our DFT code, r²SCAN single point with band energies (18 atoms, 64 k-points, bands at 4 k-points): 12 s on 4 vCPUs (Intel Xeon).", "Our DFT code, r²SCAN DFPT Γ-point phonons, permittivity and Born charges with their ground state (18 atoms, 75 k-points, further k-points of its own for the field's response): 54 s on 16 vCPUs (AMD EPYC).", "pydefect, finite-size charge corrections, 12 runs: 3 to 4 s each on 4 vCPUs (AMD EPYC), summing to 37 s.", "Our DFT code, r²SCAN single point, 4 runs (72 atoms, 1 k-point): from 63 s to 2.0 min (spin-polarised) on 4 vCPUs (Intel Xeon), summing to 5.3 min.", "Its runs, timed or not, include those on the perfect crystal, and any on an element, but not those behind its hull of competing phases."]}}